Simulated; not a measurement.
{"formula": "Y3VO6", "space_group": "R-3", "property": "surface energy and band edges", "of": {"face": "(1 0 -1 1)", "terminations": ["O, with Y at 0.14 Å, O at 0.29 Å and V at 0.56 Å beneath it as cut", "O, with Y at 0.29 Å beneath it as cut"]}, "method": {"name": "r²SCAN+U (U = 1 eV on V) on a slab", "program": "dft"}, "notes": ["The cut breaks 14.3 Y–O (2.22 to 2.31 Å) and 2.4 V–O (2.03 Å) bonds per nm², for the two new faces together.", "The slab's two sides differ, so its energy and stress are their means, and any pair of numbers is in the order of the terminations.", "With a U, the d or f electrons at a face may have several states, and no other was sought.", "The slab is bare and stoichiometric. A learned potential (PET-OMat) chose its cut.", "The remaining notes are on the crystal's structure and ground state.", "In our tests on oxides, the gap in r²SCAN with a U missed measured ones by 0.5 eV on average, and was about as often too wide as too narrow.", "r²SCAN+U can choose the wrong magnetic order, or give one to a crystal that really has none."], "caution": "Some of these results are doubtful; see the notes after them.", "structure": {"cell": {"a": 9.382, "c": 10.703}, "sites": [["Y", "18f", 0.0426, 0.2679, 0.2019], ["V", "3a", 0, 0, 0], ["V", "3b", 0, 0, 0.5], ["O", "18f", 0.0278, 0.1847, 0.8849], ["O", "18f", 0.028, 0.2038, 0.4027]], "relaxed_in": "r²SCAN+U (U = 1 eV on V)", "starting_structure": "a calculated one from the Alexandria database", "slab": {"atoms": 60, "thickness_A": 19.4, "surface_cell": {"a": 6.49, "b": 6.49, "gamma": 92.6}}}, "values": {"mean_surface_energy_J_per_m2": null, "ionisation_energy_eV": null, "electron_affinity_eV": null}, "ground_state": {"method": "r²SCAN+U", "program": "dft", "energy_above_hull_meV_per_atom": 22, "magnetic_order": "ferromagnetic", "kind_of_order_is_decided_in_this_method": false}, "notes_on_the_results": {"notes": ["As cut, the slab has an electric field inside, from a polar cut or from charge that passes between its sides, and it wasn't relaxed. Another termination of this face needn't have one. Such a field tilts a slab's levels, and makes its energy depend on its thickness. So its figures are unreliable, and none is given as a value.", "The remaining notes are on the crystal's structure and ground state.", "The magnetic order is undecided, since the lowest states are too close to rank with confidence."], "on_the_method": {"known_error": "None applies, since it gives no value."}}, "run_times": {"this_property": ["The learned potential PET-OMat, first guess at the structure, which DFT may not use (20 atoms): 12 s on 4 vCPUs (AMD EPYC).", "The learned potential PET-OMat, screening and relaxations of candidate slabs, 6 runs: from 9 s (at most 96 atoms) to 7.4 min (at most 200 atoms, 3 faces) on 16 vCPUs, summing to 20 min.", "r²SCAN+U relaxation in a fixed cell, 8 runs (spin-polarised): from 40 s (20 atoms, 48 k-points, 5 steps) to 9.0 min (100 atoms, 12 k-points, cell with vacuum, 7 steps) on 16 vCPUs (AMD EPYC), summing to 31 min.", "r²SCAN+U single point, 2 runs (20 atoms, spin-polarised): 17 s (4×4×4 k-mesh) and 31 s (48 k-points) on 4 vCPUs (AMD EPYC).", "r²SCAN+U single point, 16 runs (spin-polarised): from 21 s (20 atoms, 72 k-points) to 18 min (60 atoms, 81 k-points, cell with vacuum) on 16 vCPUs (AMD EPYC), summing to 75 min.", "r²SCAN+U single point with band energies (100 atoms, 20 k-points, bands at 20 k-points, spin-polarised, cell with vacuum): 10 min on 16 vCPUs (AMD EPYC).", "r²SCAN+U single point with band energies (20 atoms, 32 k-points, bands at 1 k-point, spin-polarised): 11 s on 4 vCPUs (AMD EPYC).", "HSE06 single point with band energies, 2 runs (20 atoms, 32 k-points, bands at 1 k-point, spin-polarised): 74 to 84 s each on 16 vCPUs (AMD EPYC).", "PBEsol+U single point, 2 runs (20 atoms, 3×3×3 k-mesh, spin-polarised): 10 s each on 4 vCPUs (Intel Xeon).", "PBEsol+U search for the lowest filling of the orbitals (20 atoms, 3×3×3 k-mesh, spin-polarised, light settings): 4.1 min on 4 vCPUs (AMD EPYC 7R43).", "HSE06 single point, unfinished (60 atoms, 6 k-points, spin-polarised, cell with vacuum): 20 h on 16 vCPUs (AMD EPYC).", "Together these used 357 vCPU-hours.", "These runs were for 5 cuts of its faces together."]}}